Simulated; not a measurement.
{"formula": "Cs2RbBr3", "space_group": "Immm", "property": "band gap", "method": {"name": "HSE06, without phonons or spin–orbit coupling, but for the values that name the coupling", "program": "dft"}, "notes": ["The change that spin–orbit coupling makes to the gap is from HSE06 made self-consistent with it."], "structure": {"cell": {"a": 4.997, "b": 7.113, "c": 15.108}, "sites": [["Cs", "4i", 0, 0, 0.331], ["Rb", "2a", 0, 0, 0], ["Br", "2d", 0.5, 0, 0.5], ["Br", "4j", 0.5, 0, 0.1569]], "relaxed_in": "r²SCAN+rVV10", "starting_structure": "a calculated one from the Alexandria database"}, "values": {"band_gap_eV": 5.53, "gap_type": "direct", "valence_top_at": "Γ", "conduction_bottom_at": "Γ", "least_direct_gap_eV": 5.53, "band_gap_with_spin_orbit_eV": 5.35, "least_direct_gap_with_spin_orbit_eV": 5.35}, "ground_state": {"method": "r²SCAN+rVV10", "program": "dft", "energy_above_hull_meV_per_atom": 34, "band_gap_eV": 4.84, "magnetic_order": "none"}, "notes_on_the_results": {"on_the_method": {"known_error": "In our tests on ten ionic halides to which it gave 4 to 6 eV, HSE06 was 1.1 to 2.6 eV narrower than the measured band gap."}}, "run_times": {"this_property": ["HSE06 single point with band energies, 2 runs (6 atoms, bands at 3 k-points): 12 s (32 k-points) and 17 s (16 k-points) on 16 vCPUs (Intel Xeon).", "r²SCAN+SOC single point with band energies (6 atoms, 24 k-points, with a search for the band edges over many further k-points): 7 s on 16 vCPUs (AMD EPYC).", "HSE06+SOC single point (6 atoms, 16 k-points): 34 s on 16 vCPUs (Intel Xeon).", "r²SCAN single point, 2 runs (6 atoms): 6 s (48 k-points) and 12 s (144 k-points) on 4 vCPUs (Intel Xeon).", "r²SCAN single point with band energies, 2 runs (6 atoms, 48 k-points): 12 s (bands at 10 k-points) and 15 s (bands at 42 k-points) on 4 vCPUs (Intel Xeon).", "Together these used 22 vCPU-minutes."]}}